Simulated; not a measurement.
{"formula": "BaO", "space_group": "Fm-3m", "property": "point defect", "of": {"defect": "F on O's site"}, "method": {"name": "r²SCAN supercell at one k-point, searched from several starting structures in PBEsol, relaxed in VASP, given its energies by single points in our DFT code, corrected for its size, and set against HSE06's band edges", "program": "VASP 6.6.1 for the supercells' structures, with our DFT code for their energies, our DFT code for the band edges and the permittivity, and pydefect 0.10.1 for the correction", "known_error": "Twenty donors' levels were 0.15 eV from measured ones on average, but the seven deeper than 0.1 eV were 0.4 off and the worst 1.4; formation energies were 0.5 eV off for Schottky and Frenkel pairs, nearly all in halides, and a like calculation of neutral oxygen vacancies was 0.8 eV off. All those tests but the oxygen vacancies' had VASP's energies for the supercells, and not our DFT code's. The cells weren't relaxed again in our DFT code, which would usually change the energies only slightly."}, "notes": ["Charges from +1 to −1 were calculated, in a supercell of 54 atoms whose images lie 11.8 Å apart. There, at one mean-value k-point, away from Γ, VASP relaxed seven defect structures with PBEsol, and then, with r²SCAN, the best at each charge that the defect held. A relaxation stops, often at its first step in the second functional, once it is predicted to gain under 4 meV more in the first or 8 meV in the second, and that gain is counted. One that runs out of steps may have up to 50 meV left. The size correction (after Kumagai and Oba) uses a static permittivity of 59.", "The remaining notes are on the crystal's structure and ground state.", "The gap in r²SCAN is typically 20 to 30% too narrow, by our tests."], "caution": "Some of these results are doubtful; see the notes after them.", "values": {"host_band_gap_eV": 3.32, "stable_charges": [1, 0], "further_charges_may_be_stable": true, "transition_levels": [{"charges": "+1/0", "above_valence_band_eV": 3.32, "below_conduction_band_eV": 0.0, "kind": "shallow donor"}], "formation_energy_with_fermi_level_at_valence_band_top_eV": {"+1": -3.09, "0": 0.23}, "formation_energy_with_fermi_level_in_mid_gap_eV": -1.43, "growth_for_these_energies": {"favours_the_defect": "most", "chemical_potentials_from_elements_at_0_K_eV": {"F": -6.25, "O": -5.46}, "in_equilibrium_with": ["solid BaF₂ from the Materials Project", "solid Ba₂O from our own calculations"]}}, "structure": {"cell": {"a": 5.544}, "sites": [["Ba", "4a", 0, 0, 0], ["O", "4b", 0.5, 0.5, 0.5]], "relaxed_in": "r²SCAN", "starting_structure": "a measured one from the Crystallography Open Database"}, "ground_state": {"method": "r²SCAN", "program": "our DFT code", "energy_above_hull_meV_per_atom": 0, "magnetic_order": "none"}, "notes_on_the_results": {"notes": ["Aligned by the mean electrostatic potential, HSE06's valence-band top lies 0.71 eV below r²SCAN's, and its conduction-band bottom 0.29 eV above r²SCAN's, whose gap is 2.32 eV with the supercell's settings. Unless it is said below, a deep level stays put while those edges move, so its depth changes by that edge's shift.", "The formation energies and levels are from single points in our DFT code with r²SCAN, at the same k-point, on the structures that VASP relaxed: the perfect cell's and the defect's at a charge of +1. The elements' energies are our DFT code's too, as the chemical potentials are. The structures, the spins, the orbitals that decide which states count and the band masses are VASP's. So are r²SCAN's own gap and band edges above.", "The level (+1/0) is shallow: no deeper state of its electron was found by a search that began in PBEsol, and a hydrogen-like model with a calculated band mass of 0.47 free-electron masses binds it by under 0.01 eV.", "At a charge of +1, it has 6 Ba at 2.85 Å, where O had 6 Ba at 2.77 Å.", "At a charge of −1 the extra electrons spread widely from each of the search's usual starting structures that settled in PBEsol, whose conduction band lies too low. So three distorted starting structures were relaxed again at a k-point where that band lies 0.32 eV higher. None gave a settled structure with those electrons localised in the gap. A DX centre isn't ruled out.", "F₂ and O₂ are taken as no richer than at 1000 K and 1 bar, and all else is at 0 K. With the Fermi level less than 3.09 eV above the valence-band top its energy is below zero, so it would form until it had pushed the Fermi level back.", "Only the nearest neighbours are listed, so longer bonds may be left out. HSE06 often makes so wide a gap too narrow, by a few tenths of an eV or, in the widest, by over 2 eV, so levels may lie further from one edge or both than is given, and one just inside the true gap may be missed. The edges' error also passes into the formation energies of charged states, and of those with a shallow or localised carrier."]}, "run_times": {"this_property": ["Our DFT code, r²SCAN single point, 3 runs: from 3 s (2 atoms, 6×6×6 k-mesh) to 22 s (54 atoms, 1 k-point, charged cell) on 4 vCPUs (Intel Xeon), summing to 31 s.", "Our DFT code, HSE06 single point (2 atoms, 6×6×6 k-mesh): 3 s on 16 vCPUs (AMD EPYC).", "Our DFT code, r²SCAN single point with band energies (2 atoms, 432 k-points, bands at 4 k-points): 3 s on 4 vCPUs (Intel Xeon).", "Our DFT code, r²SCAN DFPT Γ-point phonons, permittivity and Born charges with their ground state (2 atoms, 7×7×7 k-mesh, further k-points of its own for the field's response): 7 s on 4 vCPUs (Intel Xeon).", "pydefect, finite-size charge corrections, 6 runs: 1 to 2 s each on 4 vCPUs (AMD EPYC), summing to 8 s.", "Its runs, timed or not, include those on the perfect crystal, and any on an element, but not those behind its hull of competing phases."]}}